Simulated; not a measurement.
{"property": "migration barrier of a dopant or an impurity", "host": "Al2O3", "host_structure": "θ-phase", "guest": "Pd", "defect": "interstitial Pd", "charge": 2, "unpaired_electrons": 0, "choice_of_charge": "A rough first look in r²SCAN tried the charges +2, +1 and 0. This one was taken as the lowest of those over part of the gap. It needn't be the stable one at a given Fermi level.", "definition": "The highest point of the lowest path that was found on which the guest can travel without end in at least one direction, counted from the defect's lowest form (a form is a relaxed local minimum), at a fixed charge and spin. As for diffusion in equilibrium, the path needn't pass through that form, though a guest that starts there has to get out of it first. The guest may take a host atom's site while that atom stays beside it (within 3.3 Å for the lowest form, unless the path has a lower one, and about 4.7 Å on the way, or 0.3 Å more in the larger cell). It leaves out the energy to form the defect, and any trapping at others.", "method": "Plane-wave PAW DFT in our DFT code, on the host's r²SCAN lattice, with the supercell fixed and all atoms free. Forms were relaxed from many starts and joined by climbing-image elastic bands, in r²SCAN at 420 eV, in 100 sites with one mean-value k-point. The search then went on from its low forms and hops in 240 sites with the Γ point. In all it took 246 relaxations and 248 bands in r²SCAN. r²SCAN's barrier is from single points on the deciding structures, at 520 eV with one mean-value k-point. HSE06's adds to each of those the change from r²SCAN to HSE06 in the 100-site cell, where both relaxed the forms and the bands. HSE06 had no search of its own. The barrier has no spin polarisation. Single points at 420 eV, with the searches' k-points, then tested the lowest form and the highest saddle against r²SCAN's triplet and, if that lay under 2.5 eV above, against a start with opposite spins. Warnings about magnetism can come from those. A charged cell has a uniform background, and no correction, which would nearly cancel in a barrier. There is no zero-point, thermal, spin–orbit or added dispersion term.", "known_errors": "Against measured barriers of interstitials, r²SCAN missed 13 in covalent semiconductors, mostly silicon, by 0.11 eV on average (at worst 0.75 too low); 5 of H, Li and He in TiO₂, SnO₂ and In₂O₃ by 0.42 eV on average (at worst 1.15 too low); and 10 loosely measured ones, most in nitrides, by 0.43 eV on average (at worst 1.15 too low). HSE06 did about as well. None was of a halogen or in HfO₂, ZrO₂ or Al₂O₃, and a measured barrier can include trapping or be along a harder direction. The search can miss a lower form or path. A second one, with other random starts and twice the effort, moved 3 of 97 barriers by over 0.1 eV. VASP, on the same structures, came within 0.02 eV of 18 r²SCAN barriers of closed-shell defects in hosts with a gap, on average, and 0.11 at worst.", "migration_barrier_eV": {"r2SCAN": 1.05, "HSE06": 1.13}, "r2SCAN_barrier_is_for_travel": "along [0 1 0]", "directions": {"about": "These are r²SCAN's as relaxed, and those by extent count from form A. Directions and planes are in the conventional cell, and stand for their equivalents, which together may span more dimensions than one path does. All but the lowest had a lighter search, and so are upper bounds.", "r2SCAN_barriers_by_extent_of_travel_eV": {"along [0 1 0]": 1.05, "within the (2 0 -1) plane": 2.37, "in all three dimensions": 2.56}}, "path": {"about": "Structures and energies here are r²SCAN's as relaxed, before the final single points, and energies count from form A. A letter stands for all of a form's copies by symmetry, and a hop may be taken either way. Up to five of the lowest forms are listed, with those on the path. Other atoms than those named may lie well off their sites.", "forms": {"A": {"r2SCAN_energy_eV": 0.0, "is": "Pd 0.9 Å from a site of Al, with a displaced Al atom 2.5 Å from it. Nearest to the guest are 2 O at 1.86 to 1.92 Å."}, "B": {"r2SCAN_energy_eV": 0.03, "is": "Pd 1.0 Å from a site of Al, with a displaced Al atom 2.4 Å from it. Nearest to the guest are 2 O at 1.85 to 1.94 Å."}, "C": {"r2SCAN_energy_eV": 0.15, "is": "Pd 0.9 Å from a site of Al, with a displaced Al atom 2.5 Å from it. Nearest to the guest are 2 O at 1.87 to 1.91 Å."}, "D": {"r2SCAN_energy_eV": 0.25, "is": "Pd between the sites. Nearest to the guest are 2 O at 1.92 Å and 2 O at 2.18 Å."}, "E": {"r2SCAN_energy_eV": 0.4, "is": "Pd between the sites. Nearest to the guest are 2 O at 1.92 Å and 2 O at 2.15 to 2.28 Å."}}, "hops": [{"hop": 1, "between": ["B", "A"], "largest_moves": "Al by 0.7 Å", "r2SCAN_energies_along_it_eV": [0.03, 0.03, 0.06, 0.05, 0.0]}, {"hop": 2, "between": ["A", "E"], "largest_moves": "Pd by 1.2 Å, Al by 1.1 Å and Al by 1.0 Å", "r2SCAN_energies_along_it_eV": [0.0, 0.04, 0.21, 0.92, 1.05, 0.6, 0.4], "is_the_highest": true, "its_moments_or_occupations_change_on_the_way": true}, {"hop": 3, "between": ["D", "E"], "largest_moves": "Al by 0.7 Å", "r2SCAN_energies_along_it_eV": [0.25, 0.33, 0.45, 0.42, 0.4]}], "a_sequence_of_hops_that_repeats": [1, 1, 2, 3, 3, 2], "at_the_highest_saddle": "Nearest to the guest are 5 O at 1.97 to 2.33 Å and 1 Al at 2.34 Å."}, "other_spins_with_energies_over_this_lowest_form": [{"unpaired_electrons": 2, "lowest_form_eV": {"r2SCAN_in_the_smaller_cell": 0.63}, "top_of_its_path_eV": {"r2SCAN_in_the_smaller_cell": 1.2}}], "r2SCAN_as_relaxed_by_sites_in_the_supercell_eV": {"100": 1.08, "240": 1.05, "100, for the larger cell's form and saddle": 1.06}, "structures": {"about": "The cells are the host's r²SCAN ones. The atoms are those within 4.5 Å of the guest, in Å from it, as r²SCAN relaxed them. The saddle needn't lie beside the lowest form.", "space_group": "C2/m (12)", "conventional_cell_ang": [[11.807, 0.0, 0.0], [0.0, 2.909, 0.0], [-1.365, 0.0, 5.451]], "supercell_ang": [[2.729, 8.728, -10.903], [2.729, -8.728, -10.903], [-13.171, 0.0, 5.451]], "lowest_form": ["Pd 0.00 0.00 0.00", "O -0.62 0.05 1.76", "O 0.72 -0.01 -1.79", "O -1.90 -1.34 -0.30", "O 1.96 -1.31 0.33", "O -1.91 1.45 -0.29", "O 1.94 1.41 0.35", "Al 2.32 0.10 -0.94", "Al -2.39 0.06 0.99", "Al 0.94 -2.76 0.18", "Al 0.92 2.86 0.18", "O -0.37 -2.81 1.43", "O 0.60 -2.80 -1.57", "O -0.38 2.91 1.45", "Al -0.57 -1.41 2.90", "Al 0.77 -1.47 -2.85", "Al 0.87 1.55 -2.80", "Al -0.58 1.52 2.90", "O 0.50 2.90 -1.54", "Al -2.33 -1.40 -2.04", "Al -2.29 1.50 -2.04", "O -2.46 -1.46 2.21", "O 1.29 -1.41 3.10", "O -2.46 1.56 2.21", "O 1.28 1.51 3.11", "Al -2.20 -2.87 0.84", "O -1.03 -1.41 -3.30", "O -0.99 1.48 -3.29", "O 2.68 1.41 -2.23", "Al -2.21 2.97 0.84", "O 3.00 -1.26 -2.15", "O -3.25 0.06 -2.32", "O 4.05 0.08 -0.26", "Al 2.21 0.05 3.41", "Al 3.70 -1.46 0.96", "Al 3.73 1.56 0.93", "O -0.92 0.05 4.05", "O -4.13 0.05 0.50", "O 3.55 0.05 2.20", "O 0.99 0.02 -4.12"], "highest_saddle": ["Pd 0.00 0.00 0.00", "O -0.33 -0.99 1.67", "O -1.92 0.44 -0.09", "O 1.07 -1.15 -1.46", "O 0.76 1.67 -1.23", "O 2.20 0.39 0.67", "Al 1.26 1.90 0.51", "O -0.12 1.92 1.70", "Al 2.29 -1.15 -0.21", "Al -2.13 -1.13 1.15", "Al 1.18 0.35 -2.60", "Al -2.12 0.39 -1.91", "O -1.70 -2.49 -0.10", "Al -2.05 1.93 1.11", "Al -0.32 0.41 3.05", "O -0.72 0.35 -3.05", "O -2.18 0.46 2.41", "O 2.21 -2.58 0.72", "O 1.55 0.40 3.30", "O 3.02 0.33 -2.09", "O -1.65 3.29 -0.09", "Al -2.03 -2.53 -1.82", "Al 1.13 -2.60 -2.55", "O -2.99 -1.09 -2.13", "Al -0.29 -2.54 3.01", "O -0.72 -2.51 -3.06", "O 2.15 3.35 0.70", "O -3.88 -1.07 0.72", "O -2.16 -2.55 2.41", "O -2.99 1.87 -2.14", "Al 1.16 -3.95 0.40", "Al 4.04 0.46 1.12", "O 1.28 -1.08 -3.89", "O 0.82 -3.96 -1.32", "Al 1.09 3.30 -2.46", "O 4.13 -1.08 -0.16", "O -0.14 -3.95 1.64", "Al -2.04 3.30 -1.80", "O -0.60 -1.07 4.13", "O -3.85 1.88 0.72", "O 1.27 1.82 -3.78", "O 1.55 -2.52 3.30", "O 3.03 -2.51 -2.08", "Al 2.48 -1.06 3.59"]}, "warnings_in_any_run_including_those_set_aside": {"cutoff_below_recommended": "The cutoff of 420 eV is below the recommended 500 eV.", "changed_orbitals": "An atom's p, d or f electrons moved to other orbitals or atoms between two SCF runs.", "neb_electronic_states": "The barrier may be based on energies from two different electronic states.", "neb_end_point": "The first end point is at least 0.016 eV higher than another geometry on the same side of the energy maximum, so the barrier from this end point is underestimated.", "changed_spin": "The magnetic moment of an atom or the cell changed by 0.7 Bohr magnetons between two SCF runs.", "lost_moment": "An atom or the cell lost its initial magnetic moment.", "barrier_in_doubt": "The path is highest at an end point, so it has no barrier, to the accuracy of force_tolerance."}, "run_times": ["a first look at one charge, with several r²SCAN relaxations side by side, in our DFT code (101 atoms): 280 s on 16 vCPUs (Intel Xeon).", "a stretch of the search, which is many r²SCAN relaxations and elastic bands, in our DFT code, 6 runs (101 to 241 atoms): 1,603 to 6,508 s each on 16 vCPUs (AMD EPYC, Intel Xeon).", "r²SCAN single point, in our DFT code, 6 runs (101 atoms): 9 to 18 s each on 16 vCPUs (AMD EPYC, Intel Xeon).", "r²SCAN single point, at the higher cutoff and on the finer mesh, in our DFT code, 5 runs (241 atoms): 39 to 49 s each on 16 vCPUs (AMD EPYC).", "relaxations in r²SCAN and then in HSE06, in our DFT code, 3 runs (101 atoms): 55 to 119 s each on 16 vCPUs (AMD EPYC).", "elastic bands in r²SCAN and then in HSE06, with their ends' relaxations, in our DFT code, 2 runs (101 atoms): 482 to 486 s each on 16 vCPUs (AMD EPYC).", "HSE06 single point, in our DFT code (101 atoms): 44 s on 16 vCPUs (AMD EPYC).", "r²SCAN single points that test a closed shell against spin-polarised states, in our DFT code (241 atoms): 212 s on 16 vCPUs (AMD EPYC).", "r²SCAN and HSE06 single points that test a closed shell against spin-polarised states, in our DFT code, 2 runs (101 atoms): 269 to 371 s each on 16 vCPUs (AMD EPYC)."]}